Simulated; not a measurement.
{"formula": "Mg2Mn3TiS8", "space_group": "C2/m", "property": "Bader charges", "method": {"name": "r²SCAN, with Bader's analysis of the density", "program": "our DFT code", "known_error": "In our tests on over 100 crystals, our DFT code's and VASP's mean charges of an element differed by 0.01 e in the median, and by about 0.3 e at most, in perchlorates, where our DFT code's match a calculation with all the electrons."}, "notes": ["A Bader charge is not an oxidation state: in a salt it's usually smaller, and in an alloy it also counts how the atoms share the space.", "Our own script averages the atoms' charges, and gives any maximum of the density on a bond between two like atoms of a non-metal or metalloid to those atoms.", "Electrons between the atoms, as in an electride, count as an atom's unless the density has a maximum there.", "The remaining notes are on the crystal's structure and ground state.", "Without a U, r²SCAN can turn an insulating sulfide or selenide with moments into a metal, as r²SCAN did GaV₄S₈ in our tests, though most such metals had no gap in HSE06 either.", "r²SCAN can give a metal moments that are too large, or that the real one lacks, and can choose the wrong order."], "caution": "The crystal's structure or ground state is in some doubt; see the notes after the results.", "structure": {"cell": {"a": 12.384, "b": 7.467, "c": 7.477, "beta": 127.08}, "sites": [["Mg", "4i", 0.3762, 0, 0.6117], ["Mn", "2a", 0, 0, 0], ["Mn", "4e", 0.25, 0.25, 0], ["Ti", "2c", 0, 0, 0.5], ["S", "4i", 0.2427, 0, 0.7513], ["S", "4i", 0.2443, 0, 0.2064], ["S", "8j", 0.0092, 0.2256, 0.7511]], "relaxed_in": "r²SCAN", "starting_structure": "a calculated one from the Materials Project"}, "values": {"mean_charges_e": {"Mg": 1.68, "Mn": 1.35, "Ti": 1.9, "S": -1.16}, "mean_basin_volumes_Å3": {"Mg": 6.4, "Mn": 10.5, "Ti": 9.0, "S": 27.8}}, "ground_state": {"method": "r²SCAN", "program": "our DFT code", "energy_above_hull_meV_per_atom": 62, "magnetic_order": "ferrimagnetic"}, "notes_on_the_results": {"notes": ["The remaining notes are on the crystal's structure and ground state.", "The crystal's relaxation began in space group R-3m with 14 atoms in the primitive cell, and didn't keep that symmetry.", "Against the structure on which the magnetic orders were first compared, the lowest one's relaxation strains the crystal by up to 4.6% and shifts atoms by up to 0.11 Å."]}, "run_times": {"this_property": ["Our DFT code, r²SCAN single point with Bader charges (14 atoms, 7×7×7 k-mesh, spin-polarised): 44 s on 16 vCPUs (AMD EPYC)."]}}